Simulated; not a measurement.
{"formula": "LaEuI4", "space_group": "C2/c", "property": "magnetic ground state among collinear orders", "method": {"name": "r²SCAN+rVV10", "program": "dft", "known_error": "On compounds whose moments are Eu's in our tests, it told rightly whether a magnet has a net moment or is an antiferromagnet in 40 of 65, gave a net moment to 25 of the 51 antiferromagnets, and gave moments to all 6 that have no magnetic order. Its competing phases and elements may have used one too. Put on one zero, their energies agreed within 0.13 meV per atom in nine of ten, but about one magnetic run in fifty ended in another state."}, "notes": ["The moments are spins alone, and a site's is that within a sphere whose radius is about 0.4 of its atom's shortest bond.", "r²SCAN can make the volume of a compound of divalent Eu 5% too small.", "r²SCAN puts europium's filled 4f states too high, so the real gap may be much wider than r²SCAN's. The ground state leaves out spin–orbit coupling, which may narrow or close its gap."], "caution": "Some of these results are doubtful; see the notes after them.", "structure": {"cell": {"a": 10.196, "b": 14.754, "c": 7.452, "beta": 125.15}, "sites": [["La", "4e", 0, 0.0003, 0.25], ["Eu", "4e", 0, 0.6348, 0.25], ["I", "8f", 0.1248, 0.1803, 0.0926], ["I", "8f", 0.1912, 0.4377, 0.2597]], "relaxed_in": "r²SCAN+rVV10", "starting_structure": "a measured one from the Crystallography Open Database"}, "values": {"magnetic_order": "antiferromagnetic", "kind_of_order_is_decided_in_this_method": true, "net_moment_μB_per_formula_unit": 0.0, "site_moments_μB": {"Eu": [6.95, -6.95]}, "list_of_orders": [{"order": "spins opposed in 3/4 of the Eu–Eu pairs at 5.44 Å and none at 7.44 Å", "energy_meV_per_magnetic_atom": -19.1}, {"order": "the ground state's order (spins opposed in 1/4 of the Eu–Eu pairs at 5.44 Å and none at 7.44 Å)", "energy_meV_per_magnetic_atom": -12.9}, {"order": "spins opposed in half of the Eu–Eu pairs at 5.44 Å and none at 7.44 Å", "energy_meV_per_magnetic_atom": -12.6}, {"order": "parallel spins", "energy_meV_per_magnetic_atom": 0}, {"order": "spins opposed in all of the Eu–Eu pairs at 5.44 Å and none at 7.44 Å", "energy_meV_per_magnetic_atom": 1.4}]}, "ground_state": {"method": "r²SCAN+rVV10", "program": "dft", "energy_above_hull_meV_per_atom": 0}, "notes_on_the_results": {"notes": ["By their coarse meshes of k-points, the list's energies can be several meV off.", "Spins are opposed in 1/4 of the Eu–Eu pairs at 5.44 Å and in none at 7.45 Å. The spins form (110) layers 2.0 to 5.3 Å apart, two up and two down.", "This is the lowest state found from nine collinear starts. The list's distances and energies, per Eu, are from rougher runs with fewer k-points, on the structure relaxed from parallel spins. With the two compared states relaxed and with the full k-points, this state lies 19.2 meV per Eu below parallel spins. The order that is lowest in the list ends 2.6 meV per Eu above this one. The list leaves out further states, from +0.8 up. In the list, the states at 0 and +1.4 are metals.", "Its bands and formation energy have no values with spin–orbit coupling, since the further runs for that didn't find the crystal's gap again, even without the coupling.", "The sizes of their spin moments in μB with the coupling, and in brackets without it, are: Eu 6.92 (6.95), net 0.17 (0.17) per formula unit."]}}